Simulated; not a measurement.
{"formula": "ZnInGaO4", "space_group": "R3m", "property": "point defect", "of": {"defect": "Hf on Ga's site"}, "method": {"name": "r²SCAN supercell at one k-point, searched from several starting structures in PBEsol, relaxed in VASP, given its energies by single points in our DFT code, corrected for its size, and set against HSE06's band edges, with VASP's changes of energy in a larger supercell of 175 atoms", "program": "VASP 6.6.1 for the supercells' structures, with our DFT code for their energies, our DFT code for the band edges and the permittivity, and pydefect 0.10.1 for the correction", "known_error": "Twenty donors' levels were 0.15 eV from measured ones on average, but the seven deeper than 0.1 eV were 0.4 off and the worst 1.4; formation energies were 0.5 eV off for Schottky and Frenkel pairs, nearly all in halides, and a like calculation of neutral oxygen vacancies was 0.8 eV off; those tests had no larger supercell. All those tests but the oxygen vacancies' had VASP's energies for the supercells, and not our DFT code's. The cells weren't relaxed again in our DFT code, which would usually change the energies only slightly."}, "notes": ["Charges from +1 to −1 were calculated, in a supercell of 63 atoms whose images lie 9.9 Å apart. There, at one mean-value k-point, away from Γ, VASP relaxed eleven defect structures with PBEsol, and then, with r²SCAN, the best at each charge that the defect held. A relaxation stops, often at its first step in the second functional, once it is predicted to gain under 4 meV more in the first or 8 meV in the second, and that gain is counted. One that runs out of steps may have up to 50 meV left. The size correction (after Kumagai and Oba) uses a static permittivity of 9.4 to 13.0 by axis.", "Spin–orbit coupling is left out, though it is strong in the 5d shell of Hf, so any level or spin that involves that shell is less sure.", "The remaining notes are on the crystal's structure and ground state.", "The gap of an oxide of Zn, Cd, In or tetravalent Sn in r²SCAN is often half the real one."], "caution": "Some of these results are doubtful; see the notes after them.", "structure": {"cell": {"a": 3.311, "c": 25.764}, "sites": [["Zn", "3a", 0, 0, 0], ["In", "3a", 0, 0, 0.2157], ["Ga", "3a", 0, 0, 0.4316], ["O", "3a", 0, 0, 0.0977], ["O", "3a", 0, 0, 0.3553], ["O", "3a", 0, 0, 0.5074], ["O", "3a", 0, 0, 0.9235]], "relaxed_in": "r²SCAN", "starting_structure": "a calculated one from the Materials Project"}, "values": {"host_band_gap_eV": 3.01, "stable_charges": [1, 0], "further_charges_may_be_stable": true, "transition_levels": [{"charges": "+1/0", "above_valence_band_eV": 2.98, "below_conduction_band_eV": 0.03, "kind": "shallow donor"}], "formation_energy_with_fermi_level_at_valence_band_top_eV": {"+1": -1.91, "0": 1.07}, "formation_energy_with_fermi_level_in_mid_gap_eV": -0.41, "growth_for_these_energies": {"favours_the_defect": "most", "chemical_potentials_from_elements_at_0_K_eV": {"Hf": -5.27, "Ga": -0.81}, "in_equilibrium_with": ["the phases into which the crystal would decompose, in its place", "solid In₂O₃ from the Materials Project", "solid ZnO from the Materials Project", "solid ZnGa₂O₄ from the Materials Project", "solid HfO₂ from the Materials Project", "solid InO from Alexandria"]}}, "ground_state": {"method": "r²SCAN", "program": "our DFT code", "energy_above_hull_meV_per_atom": 22, "magnetic_order": "none"}, "notes_on_the_results": {"notes": ["Aligned by the mean electrostatic potential, HSE06's valence-band top lies 0.96 eV below r²SCAN's, and its conduction-band bottom 0.29 eV above r²SCAN's, whose gap is 1.76 eV with the supercell's settings. Unless it is said below, a deep level stays put while those edges move, so its depth changes by that edge's shift.", "The formation energies and levels are from single points in our DFT code with r²SCAN, at the same k-point, on the structures that VASP relaxed: the perfect cell's and the defect's at a charge of +1. The elements' energies are our DFT code's too, as the chemical potentials are. The structures, the spins, the orbitals that decide which states count, the band masses and the changes in the larger supercell are VASP's. So are r²SCAN's own gap and band edges above.", "With r²SCAN, VASP also relaxed the states that are stable or nearly so in a larger supercell, of 175 atoms whose images lie 12.8 Å apart, and corrected them likewise. That changed their energies by −0.03 eV at +1. The results include those changes, while the structures and any other state's energy are the first cell's. Counting from the valence-band top, the first cell alone gave (+1/0) shallow, about 0.029 eV from the conduction-band bottom by a hydrogen-like model.", "The level (+1/0) is shallow: no deeper state of its electron was found by a search that began in PBEsol, and a hydrogen-like model with a calculated band mass of 0.23 free-electron masses binds it by roughly 0.029 eV.", "At a charge of +1, it has 5 O at 1.97 to 2.06 Å, where Ga had 5 O at 1.91 to 1.97 Å.", "These energies put the crystal 22 meV per atom above its competing phases of other formulas, which is within the functional's error, so it is taken as level with them, which narrows the chemical potentials' range or fixes them.", "Where Hf has a partly filled d or f shell, its levels are less sure, since r²SCAN misplaces such a shell. At a charge of −1 the extra electrons spread widely from each of the search's usual starting structures that settled in PBEsol, whose conduction band lies too low. So four distorted starting structures were relaxed again at a k-point where that band lies 1.12 eV higher. None gave a settled structure with those electrons localised in the gap. A DX centre isn't ruled out.", "O₂ is taken as no richer than at 1000 K and 1 bar, and all else is at 0 K. With the Fermi level less than 1.91 eV above the valence-band top its energy is below zero, so it would form until it had pushed the Fermi level back.", "Only the nearest neighbours are listed, so longer bonds may be left out. HSE06 often makes so wide a gap too narrow, by a few tenths of an eV or, in the widest, by over 2 eV, so levels may lie further from one edge or both than is given, and one just inside the true gap may be missed. The edges' error also passes into the formation energies of charged states, and of those with a shallow or localised carrier.", "The functionals r²SCAN and HSE06 agree that this defect can turn positive (a donor level), and that it is stable at a charge of +1 and 0. A level counts here however deep it is, and needn't dope the crystal. Further charges may be stable in each. The one level that can be compared is (+1/0): r²SCAN and HSE06 make it shallow by the same hydrogen-like model, and differ by under 1% of the gap. These results aren't independent: the hybrid starts from r²SCAN's structures and spins and tries no other charge, and r²SCAN takes HSE06's band edges. The defect wasn't calculated in DD-RSH-CAM. The programs differ too, since r²SCAN's energies are our DFT code's and a hybrid's are VASP's, which can account for part of any disagreement."]}, "run_times": {"this_property": ["Our DFT code, r²SCAN single point, 3 runs: from 4 s (7 atoms, 121 k-points) to 20 s (63 atoms, 1 k-point, charged cell) on 4 vCPUs, summing to 38 s.", "Our DFT code, HSE06 single point with band energies (7 atoms, 121 k-points, bands at 3 k-points): 31 s on 16 vCPUs (AMD EPYC).", "Our DFT code, r²SCAN single point with band energies (7 atoms, 432 k-points, bands at 4 k-points): 5 s on 4 vCPUs (AMD EPYC).", "Our DFT code, r²SCAN DFPT Γ-point phonons, permittivity and Born charges with their ground state (7 atoms, 256 k-points, further k-points of its own for the field's response): 15 s on 16 vCPUs (AMD EPYC).", "pydefect, finite-size charge corrections, 11 runs: 1 to 3 s each on 4 vCPUs (AMD EPYC), summing to 19 s.", "Its runs, timed or not, include those on the perfect crystal, and any on an element, but not those behind its hull of competing phases."]}}